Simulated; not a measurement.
{"formula": "In4SbAs3", "space_group": "P-43m", "property": "lattice thermal conductivity", "of": {"temperature_K": 300}, "method": {"name": "the phonons' Boltzmann equation with three-phonon, four-phonon and isotope scattering but none by electrons, and wave-like tunnelling between branches, on forces from r²SCAN+rVV10", "program": "The DFT code, phono3py 4.13 and FourPhonon 1.3, with our own scripts for the force constants", "known_error": "In our test of r²SCAN near 300 K on 44 crystals that are bonded in three dimensions, it lay typically 13% above single crystals' measured values and 50% above polycrystals', and one in ten was off by a factor of 2. None of those was a metal or a magnet, or held hydrogen."}, "notes": ["The conductivity is the ordered model's. Scattering by disorder is left out, so the disordered alloy's may be several times lower, above all where it mixes unlike masses.", "The conductivity is a mean over directions, for the perfect lattice as it is at 0 K, whether or not that survives to this temperature.", "The force constants were fitted to the forces in 78 randomly displaced supercells, without the long-range forces of Born charges, which need a gap.", "The strongest bonds set the cubic forces' share, which says little of a loosely held atom.", "The carriers' medians are weighted by the heat that each mode carries, and that of the free path needn't be the product of the other two. These medians follow whichever modes still carry the heat, so more scattering can raise them.", "Branches are counted from the lowest at each wavevector.", "The phonons' mesh has 1,331 wavevectors, and a listed mode's share of the heat is that of all its equivalent wavevectors together. The modes nearest Γ also stand for the longer waves that the mesh misses, so their shares, and those of the lowest frequencies, depend on the mesh. The four-phonon rates are sampled at random, so the lifetime and share of a mode that is scattered mostly that way can be far off.", "Tunnelling between branches is in the conductivity, and is left out of the shares of the heat and of the medians. Tunnelling isn't calculated again for any figure in grains, with one isotope or without four-phonon scattering.", "The grains' walls are taken to scatter every phonon.", "The heat capacity and the diffusivity too are the vibrations' alone.", "The supercells' electrons are smeared by 0.2 eV, which weakens any anomaly that comes from the Fermi surface.", "Wavevectors q are in the reciprocal axes of the conventional cell.", "The values leave out spin–orbit coupling."], "caution": "The crystal's structure or ground state is in some doubt; see the notes after the results.", "values": {"conductivity_W_per_m_K": 14, "isotopically_pure_conductivity_W_per_m_K": 14, "conductivity_in_100_nm_grains_W_per_m_K": 5.4, "lattice_thermal_diffusivity_mm2_per_s": 11, "isochoric_heat_capacity_MJ_per_m3_K": 1.33, "heat_carriers": {"median_free_path_nm": 240, "median_speed_km_per_s": 2.1, "median_lifetime_ps": 120, "percent_of_heat_capacity_that_carries_half_the_heat": 1.1}, "frequency_below_which_heat_is_carried_cm-1": {"50%": 32, "90%": 77}, "percent_of_heat_by_frequency_cm-1": {"0 to 20": 23, "20 to 40": 40, "40 to 60": 22, "60 to 80": 6, "80 to 100": 3, "100 to 120": 3, "over 120": 3}, "percent_of_heat_by_branch": {"1": 26, "2": 28, "3": 19, "4": 2, "5": 3, "6": 3, "7 to 24": 19}, "modes_that_carry_the_most_heat": [{"branch": 3, "at": "q = (1/11, 1/11, 0)", "equivalent_wavevectors": 12, "frequency_cm-1": 28, "speed_km_per_s": 3.9, "lifetime_ps": 240, "percent_of_heat": 6.6}, {"branch": 3, "at": "q = (1/11, 0, 0)", "equivalent_wavevectors": 6, "frequency_cm-1": 18, "speed_km_per_s": 3.7, "lifetime_ps": 390, "percent_of_heat": 5.7}, {"branch": 1, "at": "q = (1/11, 0, 0)", "equivalent_wavevectors": 6, "frequency_cm-1": 12, "speed_km_per_s": 2.3, "lifetime_ps": 820, "percent_of_heat": 4.6}, {"branch": 2, "at": "q = (1/11, 0, 0)", "equivalent_wavevectors": 6, "frequency_cm-1": 12, "speed_km_per_s": 2.3, "lifetime_ps": 820, "percent_of_heat": 4.6}, {"branch": 2, "at": "q = (1/11, 1/11, 0)", "equivalent_wavevectors": 12, "frequency_cm-1": 17, "speed_km_per_s": 2.4, "lifetime_ps": 360, "percent_of_heat": 3.6}, {"branch": 2, "at": "q = (2/11, 1/11, 0)", "equivalent_wavevectors": 24, "frequency_cm-1": 25, "speed_km_per_s": 2.1, "lifetime_ps": 210, "percent_of_heat": 2.7}, {"branch": 1, "at": "q = (2/11, 1/11, 0)", "equivalent_wavevectors": 24, "frequency_cm-1": 20, "speed_km_per_s": 2.1, "lifetime_ps": 210, "percent_of_heat": 2.7}, {"branch": 1, "at": "q = (2/11, 1/11, 1/11)", "equivalent_wavevectors": 24, "frequency_cm-1": 22, "speed_km_per_s": 2.0, "lifetime_ps": 230, "percent_of_heat": 2.4}], "heat_capacity_weighted_anharmonic_linewidth_percent_of_frequency": 0.99, "cubic_forces_at_classical_thermal_displacements_percent_of_harmonic": 19, "four_phonon_percent_of_heat_carrying_phonons_scattering": 22, "tunnelling_percent_of_conductivity": 1}, "structure": {"cell": {"a": 6.195}, "sites": [["In", "4e", 0.2582, 0.2582, 0.2582], ["Sb", "1a", 0, 0, 0], ["As", "3c", 0, 0.5, 0.5]], "relaxed_in": "r²SCAN+rVV10", "starting_structure": "an ordered model of a disordered alloy, made by putting other elements into a structure from the Materials Project or the Crystallography Open Database and relaxing it with the learned potential PET-OMat"}, "ground_state": {"method": "r²SCAN+rVV10", "program": "dft", "energy_above_hull_meV_per_atom": 18, "magnetic_order": "none"}, "notes_on_the_results": {"notes": ["In r²SCAN+rVV10 the crystal has no gap, or one of under 0.1 eV. Heat that electrons carry, which is most of a good metal's, is left out, and so is their scattering of phonons. In our test, InAs, InSb and black phosphorus, whose calculated gaps are under 0.1 eV, came within 13% of their measured conductivities. Cu, TiC and θ-TaN came within 15% of the lattice's part in published calculations that have that scattering, but W was 4 times as high. Al was about 2 to 3.5 times as high as published even without it. TiN, HfN, TaC and NbC, which were checked for their high values, were 4 to 9 times as high as published lattice parts.", "The conductivity would be 32% higher without four-phonon scattering, and 1% lower in the relaxation-time approximation.", "Our own correction for the longest sound waves, which phono3py's mesh samples poorly, gives 12% of the conductivity.", "A separate calculation of its harmonic spectrum, by frozen waves, found no imaginary mode at its own wavevectors.", "The remaining notes are on the crystal's structure and ground state.", "The ground state's bands, in r²SCAN+rVV10, touch or overlap only slightly, and that functional can close a real gap."]}, "run_times": {"this_property": ["Drawing of randomly displaced supercells: 1 s on 4 vCPUs (Intel Xeon).", "r²SCAN+rVV10 single point, 82 runs: from 11 s (32 atoms, 18 k-points) to 53 s (40 atoms, 48 k-points) on 16 vCPUs, summing to 28 min.", "phono3py and FourPhonon, phonon Boltzmann transport with three-phonon scattering and randomly sampled four-phonon processes, after a fit of force constants to given forces (8 atoms, 1,331 three-phonon q-points): 55 s on 16 vCPUs (Intel Xeon).", "Together these used 7.7 vCPU-hours."]}}